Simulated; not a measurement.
{"formula": "C14H16N2O3S", "space_group": "Pc", "property": "band gap", "method": {"name": "HSE06, without phonons or spin–orbit coupling, but for the values that name the coupling", "program": "dft", "known_error": ""}, "notes": ["Coordinates of k are in the reciprocal axes of the conventional cell."], "structure": {"cell": {"a": 9.91, "b": 8.811, "c": 8.192, "beta": 109.18}, "sites": [["C", "2a", 0, 0.0175, 0], ["C", "2a", 0.0295, 0.478, 0.3347], ["C", "2a", 0.0998, 0.3314, 0.3054], ["C", "2a", 0.1116, 0.3831, 0.8139], ["C", "2a", 0.1291, 0.0278, 0.6089], ["C", "2a", 0.1608, 0.1623, 0.7151], ["C", "2a", 0.2895, 0.1849, 0.8441], ["C", "2a", 0.4875, 0.2546, 0.478], ["C", "2a", 0.5234, 0.3473, 0.6417], ["C", "2a", 0.6076, 0.0909, 0.3414], ["C", "2a", 0.6287, 0.4762, 0.6501], ["C", "2a", 0.7425, 0.0177, 0.3549], ["C", "2a", 0.7813, 0.4412, 0.7609], ["C", "2a", 0.8667, 0.0571, 0.4767], ["H", "2a", 0.0276, 0.4776, 0.4675], ["H", "2a", 0.0381, 0.2344, 0.3234], ["H", "2a", 0.1059, 0.3269, 0.1749], ["H", "2a", 0.2076, 0.322, 0.3975], ["H", "2a", 0.2216, 0.0433, 0.1217], ["H", "2a", 0.3818, 0.1114, 0.8813], ["H", "2a", 0.4145, 0.1618, 0.4789], ["H", "2a", 0.4232, 0.3924, 0.65], ["H", "2a", 0.4386, 0.324, 0.3625], ["H", "2a", 0.5673, 0.2732, 0.7537], ["H", "2a", 0.6001, 0.4237, 0.2115], ["H", "2a", 0.6257, 0.5139, 0.5217], ["H", "2a", 0.7363, 0.0719, 0.7622], ["H", "2a", 0.8563, 0.421, 0.1086], ["H", "2a", 0.8667, 0.1507, 0.5622], ["H", "2a", 0.9953, 0.1214, 0.9269], ["O", "2a", 0.4937, 0.0637, 0.229], ["O", "2a", 0.6189, 0.1917, 0.4697], ["O", "2a", 0.8089, 0.3551, 0.887], ["N", "2a", 0.0628, 0.2776, 0.7001], ["N", "2a", 0.8827, 0.4809, 0.2216], ["S", "2a", 0.2863, 0.3502, 0.9505]], "relaxed_in": "r²SCAN+rVV10", "starting_structure": "a measured one from the Crystallography Open Database"}, "values": {"band_gap_eV": 3.19, "gap_type": "indirect, but nearly direct", "valence_top_at": "zone-boundary point k = (0.5, 0, 0)", "conduction_bottom_at": "zone-boundary point k = (0.5, 0.5, 0)", "least_direct_gap_eV": 3.22, "least_direct_gap_at": "zone-boundary point k = (0.5, 0, 0)", "band_gap_with_spin_orbit_eV": 3.19}, "ground_state": {"method": "r²SCAN+rVV10", "program": "dft", "energy_above_hull_meV_per_atom": 202, "band_gap_eV": 2.52, "magnetic_order": "none"}, "notes_on_the_results": {"notes": ["Spin–orbit coupling doesn't change the gap in r²SCAN on this structure, and so is taken not to change HSE06's.", "The remaining notes are on the crystal's structure and ground state.", "Its volume ends 6% smaller than in the measured structure from which it began. The calculation leaves out thermal and zero-point expansion."]}, "run_times": {"this_property": ["HSE06 single point with band energies (72 atoms, 20 k-points, bands at 6 k-points): 60 s on 32 vCPUs (Intel Xeon).", "r²SCAN single point, 2 runs (72 atoms): 14 s (16 k-points) and 49 s (60 k-points) on 16 vCPUs (Intel Xeon).", "r²SCAN single point with band energies, 2 runs (72 atoms, 16 k-points): 9 s (bands at 17 k-points) and 17 s (bands at 47 k-points) on 16 vCPUs (AMD EPYC).", "r²SCAN+SOC single point with band energies (72 atoms, 16 k-points, with a search for the band edges over many further k-points): 6.3 min on 16 vCPUs (Intel Xeon).", "Together these used 2.6 vCPU-hours.", "Of these, the runs added for a study of the band edges with spin–orbit coupling (methods run: r²SCAN, r²SCAN+SOC) used 2.1 vCPU-hours.", "A calculation may also rest on runs that weren't added for it."]}}